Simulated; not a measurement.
{"formula": "K2CaCdSb2", "space_group": "P-4m2", "property": "relaxed structure and formation energy", "method": {"name": "r²SCAN+rVV10", "program": "dft"}, "notes": ["A learned potential took the relaxation's first steps, and DFT finished it. No distortion of lower symmetry was looked for, except any that an order of spins or orbitals brings, so the crystal may be unstable against one.", "The values with spin–orbit coupling rest on a further run, with no atom moved. All the others leave it out.", "The hull is built from a list of measured and predicted phases of these elements, in the same method. Most of those were relaxed by a learned potential and then loosely by DFT, which in a few left the potential's cell as it was.", "The formation energy is relative to bcc K, fcc Ca, hcp Cd and rhombohedral Sb.", "Our list of phases has no other structure of this formula, so none was compared.", "Without spin–orbit coupling, a narrow gap in r²SCAN+rVV10 of a compound of Sb, Te, Hg or Tl can be too wide as well as too narrow.", "With spin–orbit coupling a gap in r²SCAN+rVV10 is usually too narrow, so it needn't be nearer the real one than the gap without."], "structure": {"cell": {"a": 4.954, "c": 8.315}, "sites": [["K", "2g", 0, 0.5, 0.354], ["Ca", "1a", 0, 0, 0], ["Cd", "1b", 0.5, 0.5, 0], ["Sb", "2g", 0, 0.5, 0.7866]], "relaxed_in": "r²SCAN+rVV10", "before_relaxation": {"source": "a calculated one from the Open Quantum Materials Database", "space_group": "P-4m2", "cell": {"a": 4.991, "c": 8.428}, "sites": [["K", "2g", 0, 0.5, 0.3557], ["Ca", "1a", 0, 0, 0], ["Cd", "1b", 0.5, 0.5, 0], ["Sb", "2g", 0, 0.5, 0.7864]]}}, "values": {"formation_energy_eV_per_atom": -0.784, "energy_above_hull_meV_per_atom": 0, "cohesive_energy_eV_per_atom": 2.61, "band_gap_eV": 1.13, "gap_is_direct": true, "least_direct_gap_eV": 1.13, "density_g_per_cm3": 3.86, "volume_Å3_per_atom": 34.01, "magnetic_order": "none", "formation_energy_with_spin_orbit_eV_per_atom": -0.784, "band_gap_with_spin_orbit_eV": 0.98, "least_direct_gap_with_spin_orbit_eV": 0.98, "dimensions_of_bonding": 3, "is_polar": false, "nearest_neighbours_Å": {"Ca–Sb": 3.05, "Cd–Sb": 3.05, "K–Sb": 3.6}, "neighbours": {"K": "5 Sb (1 at 3.60 and 4 at 3.69 Å), 2 Ca at 3.85 Å, 2 Cd at 3.85 Å and 4 K at 4.26 Å", "Ca": "4 Sb at 3.05 Å, 4 Cd at 3.50 Å and 4 K at 3.85 Å", "Cd": "4 Sb at 3.05 Å, 4 Ca at 3.50 Å and 4 K at 3.85 Å", "Sb": "2 Ca at 3.05 Å, 2 Cd at 3.05 Å and 5 K (1 at 3.60 and 4 at 3.69 Å)"}, "lowest_mixture_of_other_formulas": [{"formula": "KCaSb", "space_group": "Pnma", "share_of_atoms": 0.5, "formation_energy_eV_per_atom": -0.986, "structure_is_from": "our own calculations"}, {"formula": "KCdSb", "space_group": "Pnma", "share_of_atoms": 0.5, "formation_energy_eV_per_atom": -0.52, "structure_is_by_analogy": true}], "energy_above_that_mixture_meV_per_atom": -30}, "notes_on_the_results": {"notes": ["The relaxed crystal is itself among the listed phases, one from OQMD.", "No moments survive from a start with parallel spins.", "The band gap is direct, at Γ."], "on_the_method": {"known_error": "On compounds with a large volume per atom in our tests, it missed measured formation enthalpies by 0.06 eV per atom and volumes by 1.7% on average. Its competing phases and elements may have used any of our builds. Put on one zero, their energies agreed within 0.13 meV per atom in nine of ten, but about one magnetic run in fifty ended in another state."}}, "run_times": {"relaxation_and_ground_state": ["The learned potential PET-MAD, first guess at the structure, which DFT may not use (6 atoms): 14 s on 4 vCPUs (AMD EPYC).", "r²SCAN+rVV10 single point, 3 runs (6 atoms): from 4 s (36 k-points) to 8 s (192 k-points) on 4 vCPUs (AMD EPYC), summing to 19 s.", "r²SCAN+rVV10 relaxation (6 atoms, 75 k-points, 5 steps): 9 s on 4 vCPUs (AMD EPYC).", "r²SCAN+rVV10 single point with band energies, 2 runs (6 atoms, 75 k-points): 6 s (bands at 13 k-points) and 10 s (bands at 58 k-points) on 4 vCPUs (AMD EPYC).", "r²SCAN+rVV10+SOC single point with band energies (6 atoms, 36 k-points, bands at 10 k-points): 9 s on 4 vCPUs (AMD EPYC).", "r²SCAN+rVV10+SOC single point with band energies (6 atoms, 36 k-points, with a search for the band edges over many further k-points): 9 s on 16 vCPUs (AMD EPYC).", "Together these used 6.9 vCPU-minutes."]}}